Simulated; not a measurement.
{"formula": "K2Hg(BrO3)2(NO3)2", "space_group": "Pnnm", "property": "band gap", "method": {"name": "HSE06, without phonons or spin–orbit coupling, but for the values that name the coupling", "program": "dft", "known_error": "In our tests on crystals other than halides to which it gave 4 to 6 eV, HSE06 missed 14 measured band gaps by 0.4 eV on average, nearly always too narrow, and 28 edges of absorption by as much, either way."}, "notes": ["The change that spin–orbit coupling makes to the gap is from HSE06 made self-consistent with it.", "Coordinates of k are in the reciprocal axes of the conventional cell."], "structure": {"cell": {"a": 7.245, "b": 14.166, "c": 5.589}, "sites": [["K", "4g", 0.2511, 0.2793, 0], ["Hg", "2a", 0, 0, 0], ["N", "4g", 0.3722, 0.9142, 0], ["Br", "4g", 0.2634, 0.6165, 0], ["O", "4g", 0.1566, 0.7189, 0], ["O", "4g", 0.4726, 0.1218, 0], ["O", "8h", 0.0906, 0.1255, 0.2683], ["O", "8h", 0.2088, 0.4331, 0.3061]], "relaxed_in": "r²SCAN", "starting_structure": "a measured one from the Crystallography Open Database"}, "values": {"band_gap_eV": 4.2, "gap_type": "indirect, but nearly direct", "valence_top_at": "zone-boundary point k = (0.5, 0.5, 0)", "conduction_bottom_at": "Γ", "least_direct_gap_eV": 4.21, "least_direct_gap_at": "Γ", "band_gap_with_spin_orbit_eV": 4.18, "gap_type_with_spin_orbit": "direct, or nearly so", "least_direct_gap_with_spin_orbit_eV": 4.18}, "ground_state": {"method": "r²SCAN", "program": "dft", "energy_above_hull_meV_per_atom": 141, "band_gap_eV": 2.87, "band_gap_with_spin_orbit_eV": 2.86, "magnetic_order": "none"}, "run_times": {"this_property": ["HSE06 single point with band energies (38 atoms, 16 k-points, bands at 4 k-points): 30 s on 32 vCPUs (AMD EPYC).", "HSE06 single point with band energies (38 atoms, 8 k-points, bands at 1 k-point): 27 s on 16 vCPUs (AMD EPYC).", "HSE06+SOC single point with band energies (38 atoms, 8 k-points, bands at 1 k-point): 87 s on 32 vCPUs (AMD EPYC).", "Together these used 70 vCPU-minutes."]}}